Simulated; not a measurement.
{"formula": "Ba2Bi", "space_group": "I4/mmm", "property": "surface energy and work function", "of": {"face": "(0 0 1)", "termination": "Ba, with Bi at 0.87 Å beneath it as cut"}, "method": {"name": "r²SCAN+rVV10 on a slab", "program": "dft", "known_error": "In our r²SCAN tests, work functions were 0.2 eV too low on average and up to 0.7 (37 faces of 16 crystals), and five elements' mean surface energies within 21% of measurement; compounds' are untested."}, "notes": ["The surface stress is rough: in our test on one face of a metal, it went from 0.8 to 1.9 N/m with the mesh and the thickness.", "The cut breaks 14.4 Ba–Ba (4.60 Å) and 7.2 Ba–Bi (3.57 Å) bonds per nm², for the two new faces together.", "The slab is bare and stoichiometric. A learned potential (PET-OMat) chose its cut and starting positions, from which r²SCAN+rVV10 relaxed it. A reconstruction may have been missed, and no other thickness was tried.", "The values leave out spin–orbit coupling."], "values": {"surface_energy_J_per_m2": 0.43, "work_function_eV": 1.74, "tensile_surface_stress_averaged_over_directions_N_per_m": 0.7, "outer_atoms_move_out_from_slab_middle_A": {"Ba": -0.06}}, "structure": {"cell": {"a": 5.266, "c": 19.185}, "sites": [["Ba", "4c", 0, 0.5, 0], ["Ba", "4e", 0, 0, 0.1796], ["Bi", "4e", 0, 0, 0.3656]], "relaxed_in": "r²SCAN+rVV10", "starting_structure": "a calculated one from the Materials Project", "slab": {"atoms": 12, "thickness_A": 19.2, "surface_cell": {"a": 5.27, "b": 5.27, "gamma": 90.0}}}, "ground_state": {"method": "r²SCAN+rVV10", "program": "dft", "energy_above_hull_meV_per_atom": 20, "magnetic_order": "none"}, "run_times": {"this_property": ["The learned potential PET-OMat, first guess at the structure, which DFT may not use (6 atoms): 8 s on 4 vCPUs (Intel Xeon).", "The learned potential PET-OMat, screening and relaxations of candidate slabs, 3 runs (at most 112 atoms): from 24 s (1 face) to 2.5 min (12 faces) on 16 vCPUs, summing to 3.5 min.", "r²SCAN+rVV10 relaxation in a fixed cell, 4 runs (cell with vacuum): from 14 s (12 atoms, 49 k-points, 4 steps) to 2.0 min (24 atoms, 25 k-points, 7 steps) on 16 vCPUs (AMD EPYC), summing to 4.9 min.", "r²SCAN+rVV10 single point, 6 runs: from 13 s (12 atoms, 121 k-points, cell with vacuum) to 1.7 min (18 atoms, 66 k-points, cell with vacuum) on 16 vCPUs (AMD EPYC), summing to 4.6 min.", "r²SCAN+rVV10 single point, 2 runs (6 atoms): 28 s (847 k-points) and 36 s (1,152 k-points) on 4 vCPUs (AMD EPYC).", "Together these used 3.5 vCPU-hours.", "These runs were for 4 cuts of its faces together."]}}